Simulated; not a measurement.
{"formula": "Y2Zr3Rh4", "space_group": "P2_1/c", "property": "Bader charges", "method": {"name": "r²SCAN, with Bader's analysis of the density", "program": "our DFT code", "known_error": "In our tests on over 100 crystals, our DFT code's and VASP's mean charges of an element differed by 0.01 e in the median, and by about 0.3 e at most, in perchlorates, where our DFT code's match a calculation with all the electrons."}, "notes": ["Sites are numbered by element in the order of the structure's list, and are given only where an element's atoms differ by 0.05 e or more.", "A Bader charge is not an oxidation state: in a salt it's usually smaller, and in an alloy it also counts how the atoms share the space.", "Our own script averages the atoms' charges, and gives any maximum of the density on a bond between two like atoms of a non-metal or metalloid to those atoms.", "Electrons between the atoms, as in an electride, count as an atom's unless the density has a maximum there."], "values": {"mean_charges_e": {"Y": 1.65, "Zr": 1.44, "Rh": -1.91}, "charges_of_unlike_sites_e": {"Zr1": 1.38, "Zr2": 1.47, "Rh1": -1.87, "Rh2": -1.94}, "mean_basin_volumes_Å3": {"Y": 15.9, "Zr": 14.9, "Rh": 26.5}}, "structure": {"cell": {"a": 7.085, "b": 7.159, "c": 7.685, "beta": 110.25}, "sites": [["Y", "4e", 0.3052, 0.1735, 0.4167], ["Zr", "2a", 0, 0, 0], ["Zr", "4e", 0.2518, 0.6567, 0.2478], ["Rh", "4e", 0.009, 0.6444, 0.8814], ["Rh", "4e", 0.4035, 0.5491, 0.6301]], "relaxed_in": "r²SCAN", "starting_structure": "a calculated one from the Alexandria database"}, "ground_state": {"method": "r²SCAN", "program": "our DFT code", "energy_above_hull_meV_per_atom": 15, "magnetic_order": "none"}, "run_times": {"this_property": ["Our DFT code, r²SCAN single point with Bader charges (18 atoms, 252 k-points): 41 s on 16 vCPUs (Intel Xeon)."]}}